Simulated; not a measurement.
{"formula": "Sc3Ni2RhSn3", "space_group": "P-62m", "property": "relaxed structure and formation energy", "method": {"name": "r²SCAN", "program": "dft", "known_error": "On alloys and other crystals with few anions or none in our tests, it missed measured formation enthalpies by 0.05 eV per atom and volumes by 1.5% on average. Its competing phases and elements may have used any of our builds. Put on one zero, their energies agreed within 0.13 meV per atom in nine of ten, but about one magnetic run in fifty ended in another state."}, "notes": ["A learned potential took the relaxation's first steps, and DFT finished it. No distortion of lower symmetry was looked for, except any that an order of spins or orbitals brings, so the crystal may be unstable against one.", "The values with spin–orbit coupling rest on a further run, with no atom moved. All the others leave it out.", "The hull is built from a list of measured and predicted phases of these elements, in the same method. Most of those were relaxed by a learned potential and then loosely by DFT, which in a few left the potential's cell as it was.", "In our tests the cohesive energies of 22 transition metals missed by 0.4 eV per atom on average, and a compound carries its elements' errors in proportion.", "The states at the Fermi level are averaged over about 0.1 eV.", "The formation energy is relative to hcp Sc (ferromagnetic in r²SCAN, unlike the real metal; the moments lower that metal by about 40 meV per Sc atom), ferromagnetic fcc Ni, fcc Rh and grey Sn.", "Our list of phases has no other structure of this formula, so none was compared.", "r²SCAN puts grey tin, the reference for Sn, about 0.1 eV per atom too far below white tin, the metal (against the real difference in Mehl et al., arXiv:2010.07168). So a metal's formation energy can be about 0.1 eV too high for each Sn atom, as our fit to measured intermetallics also finds, with a wide scatter. That changes its energy above the hull only where elemental Sn is a competing phase."], "structure": {"cell": {"a": 7.312, "c": 3.507}, "sites": [["Sc", "3f", 0.3934, 0, 0], ["Ni", "2d", "1/3", "2/3", 0.5], ["Rh", "1a", 0, 0, 0], ["Sn", "3g", 0.719, 0, 0.5]], "relaxed_in": "r²SCAN", "before_relaxation": {"source": "a calculated one from the Open Quantum Materials Database", "space_group": "P-62m", "cell": {"a": 7.373, "c": 3.502}, "sites": [["Sc", "3f", 0.3933, 0, 0], ["Ni", "2d", "1/3", "2/3", 0.5], ["Rh", "1a", 0, 0, 0], ["Sn", "3g", 0.7189, 0, 0.5]]}}, "values": {"formation_energy_eV_per_atom": -0.728, "energy_above_hull_meV_per_atom": 15, "cohesive_energy_eV_per_atom": 4.8, "band_gap_eV": 0.0, "states_at_fermi_level_per_eV_per_atom": 0.36, "unenhanced_sommerfeld_coefficient_mJ_per_K2_per_mol_of_atoms": 0.84, "density_g_per_cm3": 7.27, "volume_Å3_per_atom": 18.04, "magnetic_order": "none", "formation_energy_with_spin_orbit_eV_per_atom": -0.727, "band_gap_with_spin_orbit_eV": 0.0, "states_at_fermi_level_with_spin_orbit_per_eV_per_atom": 0.35, "dimensions_of_bonding": 3, "is_polar": false, "nearest_neighbours_Å": {"Ni–Sn": 2.65, "Rh–Sn": 2.7, "Sc–Ni": 2.85}, "neighbours": {"Sc": "4 Ni at 2.85 Å, 1 Rh at 2.88 Å, 6 Sn (2 at 2.96 and 4 at 3.11 Å) and 2 Sc at 3.51 Å", "Ni": "3 Sn at 2.65 Å and 6 Sc at 2.85 Å", "Rh": "6 Sn at 2.70 Å and 3 Sc at 2.88 Å", "Sn": "2 Ni at 2.65 Å, 2 Rh at 2.70 Å and 6 Sc (2 at 2.96 and 4 at 3.11 Å)"}, "shortest_distances_of_other_pairs_Å": {"Ni–Ni": 3.51, "Rh–Rh": 3.51, "Sn–Sn": 3.51}, "lowest_mixture_of_other_formulas": [{"formula": "ScNiSn", "space_group": "Pnma", "share_of_atoms": 0.5, "formation_energy_eV_per_atom": -0.647, "structure_is_from": "the Materials Project"}, {"formula": "Sc3NiRh2Sn3", "space_group": "P-62m", "share_of_atoms": 0.5, "formation_energy_eV_per_atom": -0.839, "structure_is_from": "OQMD"}], "energy_above_that_mixture_meV_per_atom": 15}, "notes_on_the_results": {"notes": ["No lower state came from starting with parallel or opposed spins."]}, "run_times": {"relaxation_and_ground_state": ["The learned potential PET-OMat, first guess at the structure, which DFT may not use (9 atoms): 11 s on 4 vCPUs (AMD EPYC).", "r²SCAN single point, 9 runs: from 11 s (9 atoms, 250 k-points, light settings) to 37 s (18 atoms, 5×5×5 k-mesh, spin-polarised, light settings) on 4 vCPUs (AMD EPYC), summing to 3.4 min.", "r²SCAN single point, 3 runs (18 atoms, 180 k-points, spin-polarised, light settings): 27 to 35 s each on 16 vCPUs (AMD EPYC), summing to 93 s.", "r²SCAN relaxation (9 atoms, 275 k-points, 5 steps): 24 s on 4 vCPUs (AMD EPYC).", "r²SCAN relaxation (9 atoms, 686 k-points, 5 steps): 15 s on 16 vCPUs (AMD EPYC).", "r²SCAN single point with band energies (9 atoms, 396 k-points, bands at 140 k-points): 12 s on 16 vCPUs (AMD EPYC).", "r²SCAN single point with density of states (9 atoms, 128 k-points, 1,024-point k-mesh for the density of states): 20 s on 4 vCPUs (AMD EPYC).", "r²SCAN+SOC single point with density of states (9 atoms, 128 k-points, 1,024-point k-mesh for the density of states): 24 s on 16 vCPUs (AMD EPYC).", "Together these used 56 vCPU-minutes."]}}